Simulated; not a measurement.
{"formula": "Ca2FeTa2O8", "space_group": "C2/c", "property": "Bader charges", "method": {"name": "r²SCAN+U (U = 2.5 eV on Fe), with Bader's analysis of the density", "program": "our DFT code", "known_error": "In our tests on over 100 crystals, our DFT code's and VASP's mean charges of an element differed by 0.01 e in the median, and by about 0.3 e at most, in perchlorates, where our DFT code's match a calculation with all the electrons."}, "notes": ["Sites are numbered by element in the order of the structure's list, and are given only where an element's atoms differ by 0.05 e or more.", "A Bader charge is not an oxidation state: in a salt it's usually smaller, and in an alloy it also counts how the atoms share the space.", "Our own script averages the atoms' charges, and gives any maximum of the density on a bond between two like atoms of a non-metal or metalloid to those atoms.", "The values leave out spin–orbit coupling.", "The remaining notes are on the crystal's structure and ground state.", "In our tests on oxides, the gap in r²SCAN with a U missed measured ones by 0.5 eV on average, and was about as often too wide as too narrow.", "r²SCAN+U can choose the wrong magnetic order, or give one to a crystal that really has none."], "caution": "The crystal's structure or ground state is in some doubt; see the notes after the results.", "values": {"mean_charges_e": {"Ca": 1.58, "Fe": 1.52, "Ta": 2.96, "O": -1.32}, "charges_of_unlike_sites_e": {"O1": -1.27, "O2": -1.31, "O3": -1.38, "O4": -1.34}, "mean_basin_volumes_Å3": {"Ca": 11.5, "Fe": 10.6, "Ta": 9.5, "O": 13.7}}, "structure": {"cell": {"a": 18.785, "b": 6.399, "c": 5.393, "beta": 92.19}, "sites": [["Ca", "8f", 0.2086, 0.1717, 0.2443], ["Fe", "4e", 0, 0.1407, 0.25], ["Ta", "8f", 0.1126, 0.3538, 0.7467], ["O", "8f", 0.0576, 0.1523, 0.5754], ["O", "8f", 0.0707, 0.3801, 0.0783], ["O", "8f", 0.1827, 0.439, 0.4894], ["O", "8f", 0.1852, 0.1565, 0.8376]], "relaxed_in": "r²SCAN+U (U = 2.5 eV on Fe)", "starting_structure": "a calculated one from the Materials Project"}, "ground_state": {"method": "r²SCAN+U", "program": "our DFT code", "energy_above_hull_meV_per_atom": 95, "magnetic_order": "ferromagnetic", "kind_of_order_is_decided_in_this_method": false}, "notes_on_the_results": {"notes": ["The remaining notes are on the crystal's structure and ground state.", "The lowest calculated mixture of competing phases rests on the fitted energy of Fe, with which that metal's compounds are usually off by 0.1 eV for each of its atoms, and seldom by over 0.3. Alloys and other metal-rich compounds of Fe are left out in r²SCAN+U, and one of them might lower the mixture.", "The magnetic order is undecided, since the lowest states are too close to rank with confidence.", "The gap depends on the order: in r²SCAN+U and on the same k-points, another state, with opposed spins and no net moment, has a gap that is 0.10 eV wider."]}, "run_times": {"this_property": ["Our DFT code, r²SCAN+U single point with Bader charges (26 atoms, 120 k-points, spin-polarised): 50 s on 16 vCPUs (AMD EPYC)."]}}